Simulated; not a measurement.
{"step": "CHNC(CH3)NC* → CNC(CH3)NC* + H*", "face": "Co(0001)", "about": "Part of a network of reactions for the thermal atomic layer deposition of Co on itself. The slab was cut from the crystal at rev-vdW-DF2's lattice (a = 2.478, c = 4.003 Å), and is 6.0 Å thick, with its lowest 50% of atoms held. It's a magnet in rev-vdW-DF2, with up to 1.7 μB on an atom, and the learned potentials that proposed its structures take no spin. In rev-vdW-DF2's tests of this slab with Cl, CO and an adatom, a finer k-mesh than the energies' moved an energy of adsorption by up to 0.02 eV (1.2%), a wider cell (where the site was the same) by 0.01 eV (0.7%), and more held layers by 0.02 eV (0.9%), where the percentages are of those energies' mean size. r²SCAN+rVV10 makes the clean slab a stronger magnet than rev-vdW-DF2 does (1.80 μB an atom against 1.67), and can stand apart on it: counted from CH₄ and H₂, it puts a C atom 0.67 eV higher, against at most 0.13 on the pure metals without spin.", "method": "Plane-wave PAW DFT in our DFT code. rev-vdW-DF2 made the structures and vibrations, from starts that learned potentials proposed, and r²SCAN+rVV10, optB88-vdW and RPBE are single points on those structures. optB88-vdW is close kin to rev-vdW-DF2, so their agreement shows little, and RPBE has no dispersion, so it binds large fragments too weakly. A star marks what is adsorbed. Each fragment is alone in its cell on a clean face, where a film that grows is crowded and rough. Energies are electronic, with no zero-point energy unless they say so. The slab is Co64, with its lowest 32 atoms held, in a cell of 0.85 nm² by 25 Å, with a dipole correction. Its k-mesh is 2×2 shifted for structures and 3×3 shifted for energies, which are extrapolated from a Gaussian smearing of 0.2 eV. Each energy had a search for lower electronic states. rev-vdW-DF2's also tested for a magnet, and the other methods have spin only where it found one. Wavenumbers are with the slab held still, so by the reduced mass the stretch of a bond to one of its atoms is too low, by up to about half where that atom is much the lighter. Reactants and products are each at their lowest found, and apart, from runs that aren't among those timed here. Atoms count as bonded within 1.22 times the sum of their covalent radii plus 0.1 Å, and hollows of different stacking aren't told apart.", "search": "The learned potential PET-MAD began 18 scans and 40 guesses with the bonds half made, and refined the lowest, which it also tried at 24 other places. Another learned potential climbed from 32 copies of the lowest tops. DFT tried 2 of the lowest paths, and a lower one may exist. Moves between sites and conformers are taken to be faster than the step. One calculator jumped between all these structures, which is the likely cause of any warning on its trajectory's energy.", "known_errors": ["Against 15 barriers of small molecules on Ru, Rh, Ir and NiAl, derived from measurements (three are those of functionals that match molecular beams, one of them RPBE), the mean absolute error was 0.41 eV (46% of the mean size) in rev-vdW-DF2, 0.50 (55%) in r²SCAN+rVV10, 0.35 (39%) in optB88-vdW and 0.16 (18%) in RPBE. On average rev-vdW-DF2 put the 7 from the gas 0.56 eV (77%) too low, the 5 splittings on the surface 0.29 eV (31%) too low and the 3 recombinations 0.28 eV (22%) too high. In rev-vdW-DF2, 29 differences between them of over 0.2 eV (0.87 on average) were 58% off, and 86% had the right sign. So rev-vdW-DF2 missed our pass mark (0.2 eV and 25%, with differences under 50% off and 85% right in sign). RPBE met it. Trends between faces are barely tested. No measured case had a halogen, a precursor or a large ligand, or was on Mo or a silicide.", "A random 162 steps were searched again on PET-MAD alone, about three times as hard and from another seed. In rev-vdW-DF2 its top was over 0.1 eV lower (about 14% of a typical barrier) in 24, and that much higher in 11. Only 10 of the lower ones were converged saddles that lead to the products, and those were at most 0.5 eV lower.", "As a test of the program alone, VASP made r²SCAN+rVV10 single points on the same structures for 1099 steps of smaller fragments without spin. Its barriers differed from our DFT code's by a mean 0.004 eV (0.6% of their mean size), and by at most 0.03."], "outcome": "The top is a saddle that was converged on DFT's forces, with a negative curvature along its mode. DFT relaxations from its two sides gave the structures before and after it. Those could stop at 0.05 eV/Å, so either may be a shelf and no true minimum.", "top_above_the_reactants_eV": {"rev-vdW-DF2": 0.23, "r²SCAN+rVV10": 0.12, "optB88-vdW": 0.27, "RPBE": 0.07, "range": "0.20 eV, 116% of their mean size (0.15 eV without RPBE)"}, "reaction_energy_eV": {"rev-vdW-DF2": -0.55, "r²SCAN+rVV10": -0.6, "optB88-vdW": -0.53, "RPBE": -0.7, "range": "0.17 eV, 29% of their mean size (0.07 eV without RPBE)", "signs": "agree"}, "rates": {"about": "By transition-state theory, at kT/h over the highest in free energy of the top and the two sides, with no tunnelling, diffusion or count of equivalent paths. Where two fragments meet, a constant is per site, and is to be multiplied by both coverages. The adsorbate's atoms vibrate harmonically on a rigid slab, with imaginary modes and those under 50 cm⁻¹ raised to that, which understates the entropy of what is loosely bound.", "°C": [200, 300, 400], "forward": {"rev-vdW-DF2_zero_point_change_to_the_top_eV": -0.14, "rev-vdW-DF2_prefactor_over_the_top_at_300_°C_per_s": "3.9e+13", "log10_rate_constant_per_s": {"rev-vdW-DF2": [12.5, 12.8, 13.0], "r²SCAN+rVV10": [13.0, 13.1, 13.1], "optB88-vdW": [12.1, 12.4, 12.7], "RPBE": [13.0, 13.1, 13.1], "range": [0.9, 0.7, 0.4], "range_without_RPBE": [0.9, 0.7, 0.4]}}, "backward": {"rev-vdW-DF2_zero_point_change_to_the_top_eV": -0.02, "rev-vdW-DF2_prefactor_over_the_top_at_300_°C_per_s": "1.1e+13", "log10_rate_constant_per_s": {"rev-vdW-DF2": [4.9, 6.4, 7.4], "r²SCAN+rVV10": [4.9, 6.3, 7.3], "optB88-vdW": [4.7, 6.2, 7.3], "RPBE": [3.8, 5.4, 6.5], "range": [1.1, 1.0, 0.9], "range_without_RPBE": [0.2, 0.2, 0.1]}}}, "in_rev-vdW-DF2": {"apart": {"CHNC(CH3)NC*": "C to 3 Co; N to 1 Co; C to 2 Co", "CNC(CH3)NC*": "C to 3 Co (×2)", "H*": "H to 3 Co"}, "along_the_path": {"before": {"eV_against_the_top_on_the_structures_mesh": -0.01, "parting_C9–H10_Å": 1.28, "bonded": "C to 3 Co (×2); H to 1 Co"}, "top": {"eV_against_the_top_on_the_structures_mesh": 0.0, "parting_C9–H10_Å": 1.39, "bonded": "C to 3 Co (×2); H to 1 Co"}, "after": {"eV_against_the_top_on_the_structures_mesh": -0.7, "parting_C9–H10_Å": 2.81, "bonded": "C to 3 Co (×2); H to 3 Co"}}, "at_the_top": {"bonds_to_the_slab_Å": {"C1–Co(s)": [1.87, 1.9, 2.01], "C9–Co(s)": [1.88, 1.94, 2.14], "H10–Co(s)": [1.54]}, "own_bonds_Å": {"C1–N2": 1.29, "N2–C3": 1.35, "C3–C4": 1.49, "C3–N8": 1.34, "N8–C9": 1.32, "C9–H10": 1.39}, "bader_charge_e": -0.89, "bader_charges_e": {"C1": 0.18, "N2": -1.2, "C3": 1.01, "C4": 0.04, "N8": -1.16, "C9": 0.15}, "work_function_eV": {"clean": 5.21, "with_it": 4.67}, "d_band_centre_of_the_bonded_atoms_when_clean_eV": -1.39, "moment_of_the_cell_μB": {"clean": 106.89, "with_it": 104.25}, "largest_move_of_a_slab_atom_Å": 0.12, "wavenumbers_cm-1": "217i 21i 59 133 159 192 267 288 342 382 408 422 544 600 635 691 869 984 1008 1251 1288 1326 1369 1426 1431 1499 1908 2945 3015 3062", "structure_Å": "C1 0.00 0.00 1.35; N2 -0.25 0.24 2.59; C3 0.20 1.32 3.25; C4 -0.20 1.49 4.68; H5 -0.17 2.55 4.96; H6 0.51 0.95 5.33; H7 -1.19 1.07 4.85; N8 0.98 2.25 2.69; C9 1.41 2.21 1.44; H10 2.60 2.90 1.58; Co(s) -0.02 -1.36 0.06; Co(s) -1.30 0.77 0.02; Co(s) 1.20 0.80 0.11; Co(s) -0.03 2.96 0.04; Co(s) 2.45 2.93 0.06"}}, "run_times": ["a search for a fragment's poses with the learned potential PET-MAD (74 atoms): 533 s on 16 vCPUs (AMD EPYC).", "a search for a step's saddles with the learned potential PET-MAD (74 atoms): 1,245 s on 16 vCPUs (AMD EPYC).", "rev-vdW-DF2 search for a saddle and its ends in our DFT code, with the learned potential PET-MAD choosing the steps, 2 runs (74 atoms): 604 to 1,709 s each on 16 vCPUs (AMD EPYC, Intel Xeon).", "rev-vdW-DF2 relaxation of a slab in our DFT code (64 atoms): 82 s on 16 vCPUs (Intel Xeon).", "rev-vdW-DF2 single point on a slab in our DFT code, with a search for lower electronic states, 3 runs (64 to 74 atoms): 125 to 431 s each on 16 vCPUs (AMD EPYC, Intel Xeon).", "r²SCAN+rVV10 single point on a slab in our DFT code, with a search for lower electronic states, 2 runs (64 to 74 atoms): 288 to 301 s each on 16 vCPUs (AMD EPYC).", "optB88-vdW single point on a slab in our DFT code, with a search for lower electronic states, 2 runs (64 to 74 atoms): 136 to 240 s each on 16 vCPUs (AMD EPYC).", "RPBE single point on a slab in our DFT code, with a search for lower electronic states, 2 runs (64 to 74 atoms): 103 to 237 s each on 16 vCPUs (AMD EPYC).", "searches for saddles and their ends with a learned potential, and not DFT (74 atoms): 39 s on one shared H100.", "rev-vdW-DF2 force constants of an adsorbate by finite differences in our DFT code, 2 runs (74 atoms): 671 to 918 s each on 16 vCPUs (AMD EPYC)."]}